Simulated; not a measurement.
{"formula": "Sr3Ga2O6", "space_group": "I4/mmm", "property": "point defect", "of": {"defect": "Sm on Sr's site", "site": ["Sr", "2a", 0, 0, 0]}, "method": {"name": "r²SCAN supercell at one k-point, searched from several starting structures in PBEsol, corrected for its size, and set against HSE06's band edges, with the 4f electrons of Sm held in the core, as many as Sm³⁺ has", "program": "VASP 6.6.1, with our DFT code for the band edges and the permittivity, and pydefect 0.10.1 for the correction", "known_error": "This sort of defect wasn't checked systematically, but donors' levels deeper than 0.1 eV were 0.4 eV from measured ones on average, and anion vacancies' 0.6 eV; any level at which the 4f shell of Sm gains or loses an electron is missing, and so is any charge that needs one; formation energies were 0.5 eV off for Schottky and Frenkel pairs, nearly all in halides, and a like calculation of neutral oxygen vacancies was 0.8 eV off."}, "notes": ["The remaining notes are on the crystal's structure and ground state.", "The gap in r²SCAN is typically 20 to 30% too narrow, by our tests."], "caution": "Some of these results are doubtful; see the notes after them.", "values": {"host_band_gap_eV": 2.85, "stable_charges": [1, 0], "transition_levels": [{"charges": "+1/0", "above_valence_band_eV": 2.83, "below_conduction_band_eV": 0.02, "kind": "shallow donor"}], "formation_energy_with_fermi_level_at_valence_band_top_eV": {"+1": -2.69, "0": 0.14}, "formation_energy_with_fermi_level_in_mid_gap_eV": -1.26, "growth_for_these_energies": {"favours_the_defect": "most", "chemical_potentials_from_elements_at_0_K_eV": {"Sm": -3.65, "Sr": -2.17}, "in_equilibrium_with": ["the phases into which the crystal would decompose, in its place", "solid Sr₄Ga₂O₇ (structure by analogy)", "solid Sr₂Ga₂O₅ from the Materials Project", "solid SrGa₄ from the Materials Project", "solid Sm₂O₃ from the Materials Project"]}}, "structure": {"cell": {"a": 3.851, "c": 20.169}, "sites": [["Sr", "2a", 0, 0, 0], ["Sr", "4e", 0, 0, 0.1816], ["Ga", "4e", 0, 0, 0.3962], ["O", "4e", 0, 0, 0.3037], ["O", "8g", 0, 0.5, 0.0845]], "relaxed_in": "r²SCAN", "starting_structure": "a calculated one from the Open Quantum Materials Database"}, "ground_state": {"method": "r²SCAN", "program": "our DFT code", "energy_above_hull_meV_per_atom": 16, "magnetic_order": "none"}, "notes_on_the_results": {"notes": ["Charges from +1 to −1 were calculated, in a supercell of 99 atoms whose images lie 11.6 Å apart. There, at one mean-value k-point, away from Γ, VASP relaxed ten defect structures with PBEsol, and then, with r²SCAN, the best at each charge that the defect held. A relaxation stops, often at its first step in the second functional, once it is predicted to gain under 4 meV more in the first or 8 meV in the second, and that gain is counted. One that runs out of steps may have up to 50 meV left. The size correction (after Kumagai and Oba) uses a static permittivity of 11.2 to 17.3 by axis. Of two sites it is on the one that is lowest at a charge of +1, by 0.63 eV in PBEsol. Its other charges were started only there, and on another site its levels may differ.", "Aligned by the mean electrostatic potential, HSE06's valence-band top lies 0.83 eV below r²SCAN's, and its conduction-band bottom 0.26 eV above r²SCAN's, whose gap is 1.75 eV with the supercell's settings. Unless it is said below, a deep level stays put while those edges move, so its depth changes by that edge's shift.", "The level (+1/0) is shallow: no deeper state of its electron was found by a search that began in PBEsol, and a hydrogen-like model with a calculated band mass of 0.39 free-electron masses binds it by roughly 0.024 eV.", "At a charge of +1, it has 8 O at 2.45 Å, where Sr had 8 O at 2.57 Å.", "These energies put the crystal 16 meV per atom above its competing phases of other formulas, which is within the functional's error, so it is taken as level with them, which narrows the chemical potentials' range or fixes them.", "The 4f electrons of Sm are held in the core, so any band edge, level or trapping that they would bring is left out. At a charge of −1 the extra electrons spread widely from each of the search's usual starting structures that settled in PBEsol, whose conduction band lies too low. So three distorted starting structures were relaxed again at a k-point where that band lies 0.78 eV higher. None gave a settled structure with those electrons localised in the gap. A DX centre isn't ruled out.", "O₂ is taken as no richer than at 1000 K and 1 bar, and all else is at 0 K. With the Fermi level less than 2.69 eV above the valence-band top its energy is below zero, so it would form until it had pushed the Fermi level back.", "Only the nearest neighbours are listed, so longer bonds may be left out. HSE06 often makes so wide a gap too narrow, by a few tenths of an eV or, in the widest, by over 2 eV, so levels may lie further from one edge or both than is given, and one just inside the true gap may be missed. The edges' error also passes into the formation energies of charged states, and of those with a shallow or localised carrier."]}, "run_times": {"this_property": ["Our DFT code, r²SCAN single point (11 atoms, 72 k-points): 7 s on 4 vCPUs (AMD EPYC).", "Our DFT code, HSE06 single point with band energies (11 atoms, 72 k-points, bands at 1 k-point): 27 s on 16 vCPUs (AMD EPYC).", "Our DFT code, r²SCAN single point with band energies (11 atoms, 144 k-points, bands at 4 k-points): 6 s on 4 vCPUs (AMD EPYC).", "Our DFT code, r²SCAN DFPT Γ-point phonons, permittivity and Born charges with their ground state (11 atoms, 100 k-points, further k-points of its own for the field's response): 22 s on 16 vCPUs (AMD EPYC).", "pydefect, finite-size charge corrections, 9 runs: 2 to 3 s each on 4 vCPUs (Intel Xeon), summing to 20 s.", "Its runs, timed or not, include those on the perfect crystal, and any on an element, but not those behind its hull of competing phases."]}}